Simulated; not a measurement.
{"formula": "Lu2ZnO4", "space_group": "C2/m", "property": "electronic permittivity and Born charges", "method": {"name": "HSE06 perturbation theory, with the ions held, on the structure from r²SCAN", "program": "dft", "known_error": "In our tests of HSE06 on 19 crystals without moments, the electronic permittivity was typically 2% from the measured one, and at worst 35% too low."}, "notes": ["Those differ slightly, which adds to the error of any difference between the runs, and can by itself fail a check.", "The indices and the reflectance, at normal incidence, hold well below the gap and above the vibrations, and the polarisability is by Clausius and Mossotti's relation. A single permittivity is a mean over directions, and the single index and the reflectance follow from the mean electronic permittivity. The principal indices are listed lowest first, and the birefringence is their spread.", "Tensors have x along a and y in the plane of a and b, and a Born tensor is that of the atom at its site's listed position, with a row for each direction of the field. An element's sites are numbered in the structure's order.", "The structure's stability wasn't tested in HSE06.", "The remaining notes are on the crystal's structure and ground state.", "The gap in r²SCAN is typically 20 to 30% too narrow, by our tests."], "caution": "Some of these results are doubtful; see the notes after them.", "structure": {"cell": {"a": 13.191, "b": 3.449, "c": 9.628, "beta": 121.97}, "sites": [["Lu", "4i", 0.1124, 0, 0.4523], ["Lu", "4i", 0.3426, 0, 0.1866], ["Zn", "4i", 0.3508, 0, 0.7909], ["O", "4i", 0.0823, 0, 0.654], ["O", "4i", 0.2536, 0, 0.3692], ["O", "4i", 0.3001, 0, 0.9357], ["O", "4i", 0.4573, 0, 0.721]], "relaxed_in": "r²SCAN", "starting_structure": "a guess, made by putting other elements into a structure that a learned potential had relaxed, and scaling its cell"}, "values": {"electronic_permittivity": 3.63, "refractive_index": 1.91, "principal_refractive_indices": [1.875, 1.91, 1.934], "birefringence": 0.059, "reflectance_below_the_gap": 0.097, "electronic_polarisability_Å3_per_formula_unit": 10.4, "electronic_permittivity_tensor": [[3.65, 0, -0.11], [0, 3.65, 0], [-0.11, 0, 3.6]], "born_charges_e": [{"site": "Lu1", "mean": 3.46, "tensor": [[3.69, 0, -0.13], [0, 3.46, 0], [0.03, 0, 3.22]]}, {"site": "Lu2", "mean": 3.6, "tensor": [[3.16, 0, 0.19], [0, 3.67, 0], [0.14, 0, 3.97]]}, {"site": "Zn", "mean": 1.95, "tensor": [[2.18, 0, -0.33], [0, 1.85, 0], [-0.38, 0, 1.82]]}, {"site": "O1", "mean": -2.35, "tensor": [[-2.46, 0, -0.02], [0, -2.31, 0], [-0.13, 0, -2.29]]}, {"site": "O2", "mean": -2.36, "tensor": [[-2.34, 0, 0.13], [0, -2.68, 0], [0.14, 0, -2.08]]}, {"site": "O3", "mean": -2.17, "tensor": [[-1.78, 0, 0.23], [0, -1.88, 0], [0.49, 0, -2.86]]}, {"site": "O4", "mean": -2.12, "tensor": [[-2.45, 0, -0.07], [0, -2.11, 0], [-0.3, 0, -1.78]]}]}, "ground_state": {"method": "r²SCAN", "program": "dft", "energy_above_hull_meV_per_atom": 79, "magnetic_order": "none"}, "notes_on_the_results": {"notes": ["The field's k-mesh was a little too coarse. So HSE06's response is corrected by two thirds of the change that r²SCAN shows from that mesh to a converged one, since HSE06's electronic permittivity changed by about that share in our tests. Uncorrected, the mean electronic permittivity is 3.62.", "The remaining notes are on the crystal's structure and ground state.", "The crystal's relaxation moved far from the starting structure."]}, "run_times": {"this_property": ["HSE06 single point (14 atoms, 24 k-points): 17 s on 16 vCPUs (AMD EPYC).", "HSE06 DFPT permittivity and Born charges with their ground state (14 atoms, 24 k-points): 13 min on 16 vCPUs (AMD EPYC).", "r²SCAN DFPT permittivity and Born charges with their ground state (14 atoms, 24 k-points): 67 s on 16 vCPUs (AMD EPYC).", "r²SCAN DFPT permittivity and Born charges with their ground state (14 atoms, 54 k-points, further k-points of its own for the field's response): 22 s on 16 vCPUs (AMD EPYC).", "Together these used 4.0 vCPU-hours."]}}